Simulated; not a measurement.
{"formula": "CuPdTe3", "space_group": "P2_1/m", "property": "plasma frequency and Fermi velocity", "method": {"name": "r²SCAN+rVV10", "program": "The DFT code and BoltzTraP2 26.3.1", "known_error": "In our tests on 28 metals, its plasma frequencies missed the measured ones by 13% in the median and were mostly too high, most of all in the magnets Fe and FeSn, at 1.7 and 2.6 times the measured."}, "notes": ["BoltzTraP2 interpolated the bands from 1709 irreducible k-points. The sums over the Fermi surface are at 300 K, without spin–orbit coupling. The plasma frequency is Drude's, unscreened. All electrons are taken to have one mean free path λ, which isn't calculated. Correlations that make electrons heavier are left out."], "values": {"plasma_frequency_eV": 2.75, "rms_fermi_velocity_1e5_m_per_s": 4.2, "resistivity_times_mean_free_path_1e-16_ohm_m2": 29.6, "lowest_plasma_frequency_eV": 1.72, "highest_plasma_frequency_eV": 3.47, "resistivity_times_mean_free_path_along_best_axis_1e-16_ohm_m2": 19.4, "resistivity_times_mean_free_path_along_worst_axis_1e-16_ohm_m2": 65.0}, "structure": {"cell": {"a": 5.299, "b": 4.082, "c": 11.903, "beta": 101.81}, "sites": [["Cu", "2e", 0.1538, 0.25, 0.4139], ["Pd", "2e", 0.4466, 0.25, 0.8471], ["Te", "2e", 0.1469, 0.25, 0.6261], ["Te", "2e", 0.312, 0.25, 0.2293], ["Te", "2e", 0.7843, 0.25, 0.0633]], "relaxed_in": "r²SCAN+rVV10", "starting_structure": "a calculated one from the Alexandria database"}, "ground_state": {"method": "r²SCAN+rVV10", "program": "dft", "energy_above_hull_meV_per_atom": 94, "magnetic_order": "none"}, "notes_on_the_results": {"notes": ["The plasma frequency is 3.47 eV along b, 2.77 at 19° from [101] and 1.72 at 24° from [10−1], with a root mean square of 2.75. On their own k-mesh, these sums have 0.41 states per eV and atom at the Fermi level.", "The resistivity times λ is 19.4 × 10⁻¹⁶ Ω m² along b, 29.1 at 18° from [101] and 65.0 at 25° from [10−1], with a harmonic mean of 29.6."]}, "run_times": {"this_property": ["r²SCAN+rVV10 single point with band energies, 8 runs (10 atoms, 192 k-points): from 10 s (bands at 88 k-points) to 29 s (bands at 320 k-points) on 16 vCPUs (AMD EPYC), summing to 3.1 min.", "BoltzTraP2, band interpolation and Boltzmann transport, 4 runs (10 atoms, 7 bands): from 3 s (88 irreducible k-points) to 12 s (1,709 irreducible k-points) on 4 vCPUs (AMD EPYC), summing to 22 s.", "Together these used 51 vCPU-minutes."]}}